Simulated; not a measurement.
{"formula": "Sc8Fe2Al", "space_group": "C2/m", "property": "altermagnetism and spin splitting", "method": {"name": "r²SCAN", "program": "dft", "known_error": "Its classing of a given order agreed with a second analysis for all 137 antiferromagnets in our tests, so it is as sure as the calculated order and structure."}, "notes": ["The remaining notes are on the crystal's structure and ground state.", "r²SCAN puts the magnetic metals Cr, Fe and Co too low in energy beside many of their compounds, so one that has been made can seem unstable, most of all where that element is among its competing phases.", "r²SCAN can give a metal moments that are too large, or that the real one lacks, and can choose the wrong order."], "values": {"is_altermagnet": false, "largest_spin_moment_within_a_sphere_μB": 1.92}, "structure": {"cell": {"a": 8.212, "b": 12.285, "c": 4.854, "beta": 105.11}, "sites": [["Sc", "4g", 0, 0.2431, 0], ["Sc", "4i", 0.3812, 0, 0.1937], ["Sc", "8j", 0.1963, 0.1334, 0.5837], ["Fe", "4h", 0, 0.3163, 0.5], ["Al", "2a", 0, 0, 0]], "relaxed_in": "r²SCAN", "starting_structure": "a calculated one from the Alexandria database"}, "ground_state": {"method": "r²SCAN", "program": "dft", "energy_above_hull_meV_per_atom": 145, "magnetic_order": "antiferromagnetic"}, "notes_on_the_results": {"notes": ["In the calculated order, spins are parallel out to 4.51 Å, and opposed in all of the Fe–Fe pairs at 4.85 Å and in all at 5.72 Å. The real crystal's pattern can be another.", "It isn't an altermagnet, since a translation takes one spin's atoms to the other's, which makes the two spins' bands the same at every k-point. None of the orders that were searched is one."]}}